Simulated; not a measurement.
{"formula": "CaYMg6", "space_group": "Amm2", "property": "orbital make-up of the electronic states", "method": {"name": "r²SCAN, with Löwdin's projections of the states", "program": "our DFT code", "known_error": "In our tests on 61 crystals, our DFT code and VASP agreed within 0.05 eV on a centre and 1 point on a share nine times in ten, but another choice of orbitals often changes a share by 10 to 60% of itself, and typically moves a centre by 0.1 eV, or by 0.3 for an early metal's d and 0.7 for a metal's p."}, "notes": ["Our DFT code projects the states on free atoms' orbitals, made orthogonal by Löwdin's method, and our own script averages over energy, so counts and shares are approximate.", "A shell's centre is the mean energy of the middle 80% of its filled states, over all its element's atoms, and its marks are the means around their 10% and 90% points. Its count includes its share of the bonds, so a formally empty shell has one too.", "Energies are from the Fermi level, and states are counted down to −17 eV. A shell may have gaps between its marks, so its centre is a mean and needn't be a level. Weight in a distant band can pull a mark far out, and the centre too.", "Densities of states are of both spins, and are converged to about 5%, except beside narrow peaks and in dips. Those at the Fermi level are averaged over about 0.1 eV, so beside a steep edge they take in its tail.", "The empty d shell of Ca is projected on for the shares, and not for the counts.", "The d shells of Ca and Y are wide enough to take in part of the neighbours' states, so their weight in the filled states and at the Fermi level can be too high."], "caution": "Some of these results are doubtful; see the notes after them.", "structure": {"cell": {"a": 5.214, "b": 6.88, "c": 11.563}, "sites": [["Ca", "2a", 0, 0, 0], ["Y", "2b", 0.5, 0, 0.317], ["Mg", "2a", 0, 0, 0.493], ["Mg", "2b", 0.5, 0, 0.8178], ["Mg", "4d", 0, 0.2368, 0.7435], ["Mg", "4e", 0.5, 0.2302, 0.5748]], "relaxed_in": "r²SCAN", "starting_structure": "a calculated one from the Materials Project"}, "values": {"filled_shells": {"Y 4d": {"electrons_per_atom": 2.9, "centre_eV": -1.13, "lower_mark_eV": -2.8, "upper_mark_eV": -0.2}}, "states_at_the_fermi_level_per_eV_per_atom": 0.66, "mean_states_per_eV_per_atom_in_ranges_from_the_fermi_level": {"−1.5 to 0 eV": 0.56, "−0.3 to 0 eV": 0.59, "0 to 0.3 eV": 0.72, "0 to 1.5 eV": 0.58}, "shares_at_the_fermi_level_percent": {"Y 4d": 36, "Ca 3d": 19, "the rest": 45}, "states_at_the_fermi_level_per_eV_per_atom_of_its_element": {"Ca 3d": 1.03, "Y 4d": 1.9}}, "ground_state": {"method": "r²SCAN", "program": "our DFT code", "energy_above_hull_meV_per_atom": 38, "magnetic_order": "none"}, "notes_on_the_results": {"notes": ["Within 1.5 eV of the Fermi level the density of states, per eV and atom and averaged over about 0.1 eV, is highest (0.79) at +0.10 eV. Within 1.5 eV of the Fermi level it is lowest (0.39) at the lower end of that range.", "The rest of the states lies in shells that aren't named, such as most elements' outer s, or in no orbital, as between the atoms. At the Fermi level it is so large that the named shells are a poor description. Most metals' empty p shells aren't projected on, so their neighbours' counts and shares take in part of that weight.", "The remaining notes are on the crystal's structure and ground state.", "Learned potentials relaxed some other structures of this formula and put them higher, and DFT didn't calculate them, so one may still be lower."]}, "run_times": {"this_property": ["Our DFT code, r²SCAN single point with density of states, 2 runs (8 atoms, 252 k-points, 1,573-point k-mesh for the density of states): 28 to 29 s each on 16 vCPUs (AMD EPYC).", "Of these, the runs added for the analysis of the shells (methods run: r²SCAN) used 7.5 vCPU-minutes.", "Of these, the runs added for the analysis of the Fermi level (methods run: r²SCAN) used 7.7 vCPU-minutes.", "A calculation may also rest on runs that weren't added for it."]}}